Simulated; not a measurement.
{"formula": "Y3Sc2Al3O12", "space_group": "Ia-3d", "property": "relaxed structure and ground state", "method": {"name": "PBEsol", "program": "VASP 6.6.1", "in_general": "The crystal is relaxed with density functional theory in VASP, a plane-wave PAW code, using PBEsol, a GGA functional, with spin. DFT starts from a learned potential's guess (PET-MAD or PET-OMat) where that lies near the starting structure, and from the starting structure too where the guess goes far. A few collinear magnetic orders are tried wherever a moment survives, and the relaxation keeps the starting symmetry unless such an order lowers it. All this is at 0 K, for perfectly ordered crystals, without zero-point energy, spin–orbit coupling, a Hubbard U or long-range dispersion forces. VASP gives the energies, forces and stresses, and our own optimiser moves the atoms and the cell, with the stress corrected for the finite cutoff."}, "values": {"volume_Å3_per_atom": 11.61, "density_g_per_cm3": 4.5, "formation_energy_eV_per_atom": -3.482, "band_gap_eV": 4.39, "least_direct_gap_eV": 4.39, "magnetic_order": "none"}, "structure": {"cell": {"a": 12.293}, "sites": [["Y", "24c", 0.125, 0, 0.25], ["Sc", "16a", 0, 0, 0], ["Al", "24d", 0.375, 0, 0.25], ["O", "96h", 0.0309, 0.0575, 0.6565]], "relaxed_in": "PBEsol", "starting_structure": "a calculated one from the Materials Project", "before_relaxation": {"space_group": "Ia-3d", "cell": {"a": 12.447}, "sites": [["Y", "24c", 0.125, 0, 0.25], ["Sc", "16a", 0, 0, 0], ["Al", "24d", 0.375, 0, 0.25], ["O", "96h", 0.0313, 0.0565, 0.6568]]}}, "notes_on_the_results": {"notes": ["Relaxed Y₃Sc₂Al₃O₁₂: space group Ia-3d, 80 atoms in the primitive cell, 11.61 Å³ per atom, 4.50 g/cm³", "Neighbours: Y has 8 O (4 at 2.34 and 4 at 2.43 Å). Sc has 6 O at 2.08 Å [ScO₆ octahedron, angles 85 to 95°]. Al has 4 O at 1.78 Å [AlO₄ tetrahedron, angles 99 to 115°]. O has 1 Al at 1.78 Å, 1 Sc at 2.08 Å (Al–O–Sc 125°) and 2 Y at 2.34 and 2.43 Å. The shortest Y–Al distance is 3.07 Å, Y–Sc 3.44 Å, Sc–Al 3.44 Å, Y–Y 3.76 Å and Al–Al 3.76 Å.", "Formation energy: −3.482 eV per atom, from hcp Y (space group P6_3/mmc), hcp Sc (space group P6_3/mmc), fcc Al (space group Fm-3m) and O₂ molecules.", "Magnetism: no moments survive from a start with parallel spins.", "Band gap (PBEsol): 4.39 eV, direct, at Γ."]}, "run_times": {"this_calculation": ["The learned potential PET-MAD, first guess at the structure, which DFT may not use (80 atoms): 20 s on 4 vCPUs (AMD EPYC).", "VASP, PBEsol single point, 2 runs (80 atoms): 13 min (3×3×3 k-mesh) and 33 min (2×2×2 k-mesh, spin-polarised, light settings) on 32 vCPUs (Intel Xeon).", "The learned potential PET-OMat, finite-difference Hessian to precondition DFT's relaxation (80 atoms): 17 s on 4 vCPUs (AMD EPYC).", "VASP, PBEsol relaxation (80 atoms, 2×2×2 k-mesh, 3 steps): 19 min on 32 vCPUs (Intel Xeon).", "VASP, PBEsol single point with band energies (80 atoms, 3×3×3 k-mesh, bands at 10 k-points): 46 min on 32 vCPUs (AMD EPYC).", "Together these used 59 vCPU-hours."]}}